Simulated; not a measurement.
{"formula": "YSiB", "space_group": "P-6m2", "property": "Bader charges", "method": {"name": "r²SCAN, with Bader's analysis of the density", "program": "our DFT code", "known_error": "In our tests on over 100 crystals, our DFT code's and VASP's mean charges of an element differed by 0.01 e in the median, and by about 0.3 e at most, in perchlorates, where our DFT code's match a calculation with all the electrons."}, "notes": ["A Bader charge is not an oxidation state: in a salt it's usually smaller, and in an alloy it also counts how the atoms share the space.", "Our own script averages the atoms' charges, and gives any maximum of the density on a bond between two like atoms of a non-metal or metalloid to those atoms.", "Electrons between the atoms, as in an electride, count as an atom's unless the density has a maximum there."], "values": {"mean_charges_e": {"Y": 1.53, "Si": 0.6, "B": -2.13}, "mean_basin_volumes_Å3": {"Y": 14.9, "Si": 13.4, "B": 17.0}}, "structure": {"cell": {"a": 3.555, "c": 4.136}, "sites": [["Y", "1a", 0, 0, 0], ["Si", "1d", "1/3", "2/3", 0.5], ["B", "1f", "2/3", "1/3", 0.5]], "relaxed_in": "r²SCAN", "starting_structure": "a calculated one, made by putting other elements into a structure from the Materials Project or the Crystallography Open Database and relaxing it with the learned potential PET-OMat"}, "ground_state": {"method": "r²SCAN", "program": "our DFT code", "energy_above_hull_meV_per_atom": 27, "magnetic_order": "none"}, "run_times": {"this_property": ["Our DFT code, r²SCAN single point with Bader charges (3 atoms, 5,776 k-points): 10 s on 4 vCPUs (AMD EPYC)."]}}